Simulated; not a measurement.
{"formula": "NdRu4B4", "space_group": "I4_1/acd", "property": "Mössbauer parameters", "of": {"nucleus": "99Ru"}, "method": {"name": "r²SCAN", "program": "our DFT code", "known_error": "In our tests its isomer shifts missed 11 measured ones by 0.06 mm/s on average, of a range of 1.9."}, "notes": ["The parameters are for atoms at rest. Velocities are for the γ ray of 89.4 keV. The coupling is eQVzz, for the excited level's tabulated quadrupole moment Q of +231 mb (Stone, IAEA, INDC(NDS)-0833, 2021).", "The isomer shift is against Ru metal, from the density at the nucleus by a straight line that is fitted to the measured shifts of 11 sites. Four of those are complex ions, which we calculated in salts of our own choice. We haven't compared this nucleus's calculated couplings with measured ones. Any hyperfine field from the 4f moments of Nd is left out.", "Where the asymmetry is near 1, the signs and Vzz's axis say little.", "The remaining notes are on the crystal's structure and ground state.", "A real form can lie above another if it is made at high pressure or temperature. DFT can also misrank two forms, as r²SCAN puts rutile above anatase, and hcp Co above bcc.", "Nd is calculated as trivalent, with its 4f electrons held in the core, so their moment and levels are left out. Its PAW file is pslibrary's, regenerated with an added f projector that was set by agreement with VASP."], "caution": "The crystal's structure or ground state is in some doubt; see the notes after the results.", "structure": {"origin_choice": 2, "cell": {"a": 7.513, "c": 15.078}, "sites": [["Nd", "8b", 0, 0.25, 0.125], ["Ru", "32g", 0.1154, 0.1049, 0.4365], ["B", "32g", 0.1439, 0.0837, 0.2935]], "relaxed_in": "r²SCAN", "starting_structure": "a calculated one from the Materials Project"}, "values": {"sites": {"Ru": {"isomer_shift_mm_per_s": -0.24, "quadrupole_coupling_mm_per_s": -0.44, "Vzz_1e21_V_per_m2": -5.67, "asymmetry": 0.82, "Vzz_axis": "at 75° to its shortest bond (to B)"}}}, "ground_state": {"method": "r²SCAN", "program": "our DFT code", "energy_above_hull_meV_per_atom": 36, "magnetic_order_without_4f_moments": "none"}, "notes_on_the_results": {"notes": ["By Löwdin's projections, Ru's d orbitals hold 7.21 electrons, and dxy + dx²−y² − (dxz + dyz)/2 − dz² is +0.11, with z along the axis of Vzz. These counts move charge from anions to cations, so they compare only between sites with like neighbours, and to about 0.03 electron. A positive imbalance makes Vzz more positive, but uneven p orbitals, which aren't counted, often outweigh it.", "The remaining notes are on the crystal's structure and ground state.", "Another structure of this formula, one built by analogy with a form of NdOs₄B₄, in space group P4_2/n, lies 35 meV per atom below the crystal."]}, "run_times": {"this_property": ["Our DFT code, r²SCAN single point with electric field gradients, 2 runs (36 atoms): 12 s (147 k-points) and 16 s (245 k-points) on 16 vCPUs (AMD EPYC).", "Our DFT code, r²SCAN single point (36 atoms, 200 k-points): 25 s on 16 vCPUs (AMD EPYC).", "Together these used 14 vCPU-minutes."]}}